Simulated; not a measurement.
{"series": "Core levels after a step on Si₀.₅Ge₀.₅(100)-(2×1), with one H on each dimer atom: MCl₄ binds at Si–H and loses Cl as HCl", "what_changes": "the central atom M", "about": "These values are gathered from the members' own records, and the series may have further members that aren't given here. A pair of members is compared in the methods that have both. The methods disagree on it if two put it in opposite orders, each by more than any stated margin, and it's otherwise too close to tell if one is within that margin. Signs are counted likewise. A percentage is null where the mean size is within the margin. Agreement between methods doesn't show that they're right.", "quantities": [{"quantity": "Cl 2p3/2 binding energy from the clean face's vacuum level, in eV", "methods_and_checks": ["Plane-wave PAW DFT in VASP 6.6.1, as the difference of total energies with and without a core hole, corrected on a surface for the hole's periodic images. Each functional takes the same structure, which r²SCAN+rVV10 in our DFT code relaxed, mostly from a learned potential's proposal. Each element's binding energies are tied to one measured line, so the functionals' agreement on their size shows little, and it's their changes between members that test them. The runs have a frozen core, and on our test molecules r²SCAN's 2p shifts of Al, Si, P and S were on average 6 to 7% larger than all-electron PySCF's, by up to 0.6 eV, and some metals' were off by as large a share or more. A small shift whose initial- and final-state parts nearly cancel can be off by a larger one. A member with unlike atoms of an element gives the sort that its note names. Unless the quantity names an element, that atom can be of another element from one member to the next, as the one that binds comes first. Outside metals each face has its own zero, its vacuum level, so a change of binding energy between faces includes that of their potentials, and spectra wouldn't show it as it stands. Members can differ in their site and coverage, and their own records have the known errors."], "members": [{"member": "Hf", "note": "2p3/2 of Cl in Cl3Hf, bonded to Hf; its sort is unchecked against measurements", "r²SCAN": 204.32, "HSE06": 204.36, "PBEsol": 204.28}, {"member": "Si", "note": "2p3/2 of Cl in Cl3Si, bonded to Si; its sort is unchecked against measurements", "r²SCAN": 204.41, "HSE06": 204.39, "PBEsol": 204.35}, {"member": "Ti", "note": "2p3/2 of Cl in Cl3Ti, bonded to Ti; its own record has a doubt; its sort is unchecked against measurements. Its energy was slow to settle, probably as electrons drifted into a level that the hole pulls down, so every functional's value may include some or all of that transfer.", "r²SCAN": 203.83, "HSE06": 203.9, "PBEsol": 203.78}, {"member": "Zr", "note": "2p3/2 of Cl in Cl3Zr, bonded to Zr; its sort is unchecked against measurements", "r²SCAN": 203.97, "HSE06": 204.01, "PBEsol": 203.94}], "agreement": {"margin": 0.1, "all methods": {"on_each_member's_sign": {"agree": 4, "disagree": 0}, "on_each_pair's_order": {"agree": 5, "disagree": 0, "too_close_to_tell": 1}}, "HSE06 against r²SCAN": {"on_each_member's_sign": {"agree": 4, "disagree": 0}, "on_each_pair's_order": {"agree": 5, "disagree": 0, "too_close_to_tell": 1}, "mean_difference": 0.0325, "mean_absolute_difference_as_percent_of_the_mean_size": 0.0, "mean_absolute_difference_in_changes_between_members_as_percent_of_their_mean_size": 12.9}, "PBEsol against r²SCAN": {"on_each_member's_sign": {"agree": 4, "disagree": 0}, "on_each_pair's_order": {"agree": 5, "disagree": 0, "too_close_to_tell": 1}, "mean_difference": -0.045, "mean_absolute_difference_as_percent_of_the_mean_size": 0.0, "mean_absolute_difference_in_changes_between_members_as_percent_of_their_mean_size": 4.8}}}, {"quantity": "shift from the substrate's own line, of a surface atom that the species has changed, in eV", "methods_and_checks": ["Plane-wave PAW DFT in VASP 6.6.1, as the difference of total energies with and without a core hole, corrected on a surface for the hole's periodic images. Each functional takes the same structure, which r²SCAN+rVV10 in our DFT code relaxed, mostly from a learned potential's proposal. Each element's binding energies are tied to one measured line, so the functionals' agreement on their size shows little, and it's their changes between members that test them. The runs have a frozen core, and on our test molecules r²SCAN's 2p shifts of Al, Si, P and S were on average 6 to 7% larger than all-electron PySCF's, by up to 0.6 eV, and some metals' were off by as large a share or more. A small shift whose initial- and final-state parts nearly cancel can be off by a larger one. A member with unlike atoms of an element gives the sort that its note names. Unless the quantity names an element, that atom can be of another element from one member to the next, as the one that binds comes first. Outside metals each face has its own zero, its vacuum level, so a change of binding energy between faces includes that of their potentials, and spectra wouldn't show it as it stands. Members can differ in their site and coverage, and their own records have the known errors."], "members": [{"member": "Hf", "note": "2p3/2 of surface Si bonded to 3 Ge, and to Hf of the species; its sort is unchecked against measurements", "r²SCAN": -0.3, "HSE06": -0.26, "PBEsol": -0.27}, {"member": "Si", "note": "2p3/2 of surface Si bonded to Si and 2 Ge, and to Si of the species; its sort is unchecked against measurements", "r²SCAN": 0.13, "HSE06": 0.16, "PBEsol": 0.12}, {"member": "Ti", "note": "2p3/2 of surface Si bonded to 3 Ge, and to Ti of the species; its sort is unchecked against measurements", "r²SCAN": -0.21, "HSE06": -0.13, "PBEsol": -0.21}, {"member": "Zr", "note": "2p3/2 of surface Si bonded to 3 Ge, and to Zr of the species; its sort is unchecked against measurements", "r²SCAN": -0.3, "HSE06": -0.27, "PBEsol": -0.28}], "agreement": {"margin": 0.1, "all methods": {"on_each_member's_sign": {"agree": 4, "disagree": 0}, "on_each_pair's_order": {"agree": 3, "disagree": 0, "too_close_to_tell": 3}}, "HSE06 against r²SCAN": {"on_each_member's_sign": {"agree": 4, "disagree": 0}, "on_each_pair's_order": {"agree": 3, "disagree": 0, "too_close_to_tell": 3}, "mean_difference": 0.045, "mean_absolute_difference_as_percent_of_the_mean_size": 19.1, "mean_absolute_difference_in_changes_between_members_as_percent_of_their_mean_size": 11.6}, "PBEsol against r²SCAN": {"on_each_member's_sign": {"agree": 4, "disagree": 0}, "on_each_pair's_order": {"agree": 3, "disagree": 0, "too_close_to_tell": 3}, "mean_difference": 0.01, "mean_absolute_difference_as_percent_of_the_mean_size": 6.4, "mean_absolute_difference_in_changes_between_members_as_percent_of_their_mean_size": 10.1}}}]}